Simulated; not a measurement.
{"formula": "V3Rh6Ga", "space_group": "P2_1/m", "property": "orbital make-up of the electronic states", "method": {"name": "r²SCAN, with Löwdin's projections of the states", "program": "our DFT code", "known_error": "In our tests on 61 crystals, our DFT code and VASP agreed within 0.05 eV on a centre and 1 point on a share nine times in ten, but another choice of orbitals often changes a share by 10 to 60% of itself, and typically moves a centre by 0.1 eV, or by 0.3 for an early metal's d and 0.7 for a metal's p."}, "notes": ["Our DFT code projects the states on free atoms' orbitals, made orthogonal by Löwdin's method, and our own script averages over energy, so counts and shares are approximate.", "A shell's centre is the mean energy of the middle 80% of its filled states, over all its element's atoms, and its marks are the means around their 10% and 90% points. Its count includes its share of the bonds, so a formally empty shell has one too.", "Energies are from the Fermi level, and states are counted down to −12 eV, or −17 for V 3d, Ga 4s and Ga 4p. A shell may have gaps between its marks, so its centre is a mean and needn't be a level. Weight in a distant band can pull a mark far out, and the centre too.", "Densities of states are of both spins, and are converged to about 5%, except beside narrow peaks and in dips. Those at the Fermi level are averaged over about 0.1 eV, so beside a steep edge they take in its tail.", "The rest of the states lies in shells that aren't named, such as most elements' outer s, or in no orbital, as between the atoms. Most metals' empty p shells aren't projected on, so their neighbours' counts and shares take in part of that weight.", "The remaining notes are on the crystal's structure and ground state.", "r²SCAN can give a metal moments that are too large, or that the real one lacks, and can choose the wrong order."], "caution": "The crystal's structure or ground state is in some doubt; see the notes after the results.", "structure": {"cell": {"a": 7.204, "b": 4.297, "c": 9.45, "beta": 111.82}, "sites": [["V", "2e", 0.0211, 0.25, 0.366], ["V", "2e", 0.2768, 0.25, 0.9753], ["V", "2e", 0.8924, 0.25, 0.7885], ["Rh", "2e", 0.169, 0.25, 0.6665], ["Rh", "2e", 0.3371, 0.25, 0.2913], ["Rh", "2e", 0.5777, 0.25, 0.8672], ["Rh", "2e", 0.6577, 0.25, 0.1726], ["Rh", "2e", 0.7577, 0.25, 0.4964], ["Rh", "2e", 0.9562, 0.25, 0.0708], ["Ga", "2e", 0.4613, 0.25, 0.5843]], "relaxed_in": "r²SCAN", "starting_structure": "a calculated one from the Alexandria database"}, "values": {"filled_shells": {"V 3d": {"electrons_per_atom": 3.7, "centre_eV": -2.33, "lower_mark_eV": -4.9, "upper_mark_eV": -0.4}, "Rh 4d": {"electrons_per_atom": 8.3, "centre_eV": -3.19, "lower_mark_eV": -5.2, "upper_mark_eV": -1.1}, "Ga 4s": {"electrons_per_atom": 1.1, "centre_eV": -7.7, "lower_mark_eV": -9.8, "upper_mark_eV": -2.6}, "Ga 4p": {"electrons_per_atom": 2.3, "centre_eV": -4.11, "lower_mark_eV": -7.1, "upper_mark_eV": -0.9}}, "states_at_the_fermi_level_per_eV_per_atom": 0.54, "mean_states_per_eV_per_atom_in_ranges_from_the_fermi_level": {"−1.5 to 0 eV": 0.87, "−0.3 to 0 eV": 0.57, "0 to 0.3 eV": 0.73, "0 to 1.5 eV": 1.12}, "shares_at_the_fermi_level_percent": {"Rh 4d": 54, "V 3d": 35, "Ga 4p": 3, "the rest": 7}, "states_at_the_fermi_level_per_eV_per_atom_of_its_element": {"V 3d": 0.63, "Rh 4d": 0.49, "Ga 4s": 0.015, "Ga 4p": 0.14}}, "ground_state": {"method": "r²SCAN", "program": "our DFT code", "energy_above_hull_meV_per_atom": 35, "magnetic_order": "antiferromagnetic", "kind_of_order_is_decided_in_this_method": false}, "notes_on_the_results": {"notes": ["Within 1.5 eV of the Fermi level the density of states, per eV and atom and averaged over about 0.1 eV, is highest (1.43) at +1.45 eV. Within 1.5 eV of the Fermi level it is lowest (0.54) at the Fermi level.", "The remaining notes are on the crystal's structure and ground state.", "The magnetic order is undecided, since the lowest states are too close to rank with confidence."]}, "run_times": {"this_property": ["Our DFT code, r²SCAN single point with density of states (40 atoms, 96 k-points, 600-point k-mesh for the density of states, spin-polarised): 15 min on 16 vCPUs (Intel Xeon)."]}}